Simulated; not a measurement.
{"formula": "Y3Mg3Rh2Zn", "space_group": "P-62m", "property": "electric field gradients and quadrupole couplings", "method": {"name": "r²SCAN", "program": "dft", "known_error": "In our tests on 74 crystals, 83 quadrupole couplings of various elements lay typically 10% from the measured ones, and within 25% four times in five, though small ones can be far off."}, "caution": "Some of these results are doubtful; see the notes after them.", "structure": {"cell": {"a": 7.369, "c": 4.041}, "sites": [["Y", "3f", 0.4195, 0, 0], ["Mg", "3g", 0.7516, 0, 0.5], ["Rh", "2d", "1/3", "2/3", 0.5], ["Zn", "1a", 0, 0, 0]], "relaxed_in": "r²SCAN", "starting_structure": "a calculated one from the Open Quantum Materials Database"}, "values": {"sites": null}, "ground_state": {"method": "r²SCAN", "program": "dft", "energy_above_hull_meV_per_atom": 30, "magnetic_order": "none"}, "notes_on_the_results": {"notes": ["The gradients are for atoms at rest. Vzz is the tensor's principal value of largest size, in 10²¹ V/m², and η its asymmetry. C_Q is the size of eQVzz/h, for ⁶⁷Zn, which has spin 5/2 and Q = +122 mb (Stone, IAEA, INDC(NDS)-0833, 2021). None is given as a value, since a gradient at Zn didn't settle.", "The gradient at Zn didn't settle, since its Vzz of about +1.34 changes by 0.70 on a coarser mesh of k-points.", "Vzz at other sites: Y +4.26 (with η = 0.85, so of unsure sign), Mg −0.42, Rh +6.12.", "At another element's site that isn't called unsure, a coarser mesh of k-points may change the gradient by up to a quarter, or by 0.04 × 10²¹ V/m² where it is small."]}, "run_times": {"this_property": ["r²SCAN single point with electric field gradients (9 atoms, 2,420 k-points): 22 s on 16 vCPUs (AMD EPYC).", "r²SCAN single point with electric field gradients (9 atoms, 1,296 k-points): 44 s on 4 vCPUs (AMD EPYC).", "Together these used 8.8 vCPU-minutes."]}}